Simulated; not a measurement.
{"formula": "WMo7", "space_group": "R-3m", "property": "optical response and colour of a metal", "method": {"name": "r²SCAN", "program": "dft", "known_error": "In our tests on 21 metals, its reflectance near 633 nm missed the measured one by 4 percentage points in the median, but by 19 to 28 in copper, TiN and AuAl₂, and in an earlier test by 38 in VN."}, "notes": ["The spectrum is that of independent particles, without local fields or spin–orbit coupling. The free electrons' damping isn't calculated, but taken as 0.1 eV. The transitions between bands are smeared by 0.1 eV, and their lifetimes, which would smooth peaks and dips, are left out.", "A reflectance is a flat surface's at normal incidence, and the colour is that of its mirror reflection in daylight. They and ε are means over polarisations. The film is free-standing and has that mean ε, and the sunlight is AM1.5G. The sphere is far smaller than the wavelength, and a value for a range is a mean over photon energy.", "The lowest plasmon is taken as the first energy at which ε₁ rises through zero with an ε₂ under 2, or under 5 if that zero is sharp. The strongest peak of energy loss can lie far higher. Over 8 eV ε₁ often grazes zero, so the plasmon can be many eV wide, and another zero could have counted. Its energy hasn't been tested against measurement."], "values": {"unscreened_plasma_energy_of_free_electrons_eV": 7.68, "polarisation_of_plasmon_and_onset": "none, as they are those of the mean ε", "lowest_plasmon_eV": 11.08, "interband_onset_eV": null, "reflectance_percent": {"450 nm": 60, "550 nm": 59, "633 nm": 59, "650 nm": 59}, "permittivity_at_633_nm": {"ε1": 3.5, "ε2": 32}, "interband_ε2": {"0.5 eV": 16, "0.75 eV": 19, "1 eV": 20, "1.25 eV": 18, "1.5 eV": 21, "2 eV": 31, "3 eV": 25, "5 eV": 24}, "colour_CIELAB": {"L*": 81, "a*": 1, "b*": -1, "C*": 1}, "sunlight_absorbed_by_an_opaque_piece_percent": 34, "daylight_through_a_10_nm_film_percent": 14, "width_of_hyperbolic_range_eV": 0.0, "absorption_of_a_small_sphere_in_water_um2_per_um3": {"400 to 700 nm": 8.9, "700 to 1350 nm": 4.7}, "mean_interband_ε2_from_800_to_2500_nm": 19}, "structure": {"cell": {"a": 8.918, "c": 10.924}, "sites": [["W", "6c", 0, 0, 0.1252], ["Mo", "6c", 0, 0, 0.3751], ["Mo", "18h", 0.1665, 0.8335, 0.4583], ["Mo", "18h", 0.1666, 0.8334, 0.7083]], "relaxed_in": "r²SCAN", "starting_structure": "a calculated one from the Alexandria database"}, "ground_state": {"method": "r²SCAN", "program": "dft", "energy_above_hull_meV_per_atom": 1, "magnetic_order": "none"}, "notes_on_the_results": {"notes": ["The mean ε₁ first rises through zero at 1.50 eV, but with an ε₂ of 23 that is too damped to count as a plasmon. The lowest zero that is sharp, or has little loss, is the plasmon at 11.08 eV.", "Up to 8 eV, the mean ε₂ of the transitions between bands has local peaks of 31 at 2.0 eV and 29 at 4.6 eV. It is already over 1 at 0.3 eV, the lowest energy that is looked at, so no onset is given. A clear window, in which it stays under 1 just above the plasmon, is looked for only where the plasmon lies under 5 eV.", "Between 0.5 and 5 eV, a small sphere of it in water absorbs with its most prominent peak at 1.44 eV, where its cross-section for each volume is 7.1 μm² per μm³ and ε is −2.9 + 22i. By 5 eV that cross-section has risen further, to 18. The sphere's plasmon needs ε₁ near −3.5 and a small ε₂."]}, "run_times": {"this_property": ["r²SCAN single point with independent-particle optics (16 atoms, 256 k-points, 270 bands, k·p interpolation between the k-points): 5.7 min on 4 vCPUs (AMD EPYC)."]}}